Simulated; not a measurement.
{"material": "amorphous Hf₅₄Si₄₆ oxide", "family": "amorphous high-κ oxides", "design": {"base": "Hf", "second": "Si", "second_percent": 46, "third": null, "third_percent": 0, "fourth": null, "fourth_percent": 0, "nitrogen": 0}, "nominal_atomic_percent": {"Hf": 18.0, "O": 66.67, "Si": 15.33}, "method": "One cell of this glass, which learned potentials quenched from the melt and DFT then relaxed. One cell's values scatter about the glass's. Springs kept the hot anions from pairing. So fast a quench leaves more disorder than a real glass has, and the composition may really crystallise or unmix. VASP then calculated the cells in r²SCAN+rVV10 at one k-point, without spin. A cell counts as relaxed if no force is over 0.15 eV/Å. A learned potential proposes how the ions follow a strain or a field, and directions in which it slides are pinned. That can leave one cell's modulus a fifth too high. The moduli are Voigt's averages, an upper bound. Neighbours are counted within 1.32 times the cation's usual distance to its three nearest anions, and their means are over the cations. The mean bond length averages each kind of bond's median. The formation energy is from the elements' crystals and molecules, whose runs had their own cutoff and k-meshes, with no correction. The electrons' responses are plain r²SCAN's. The spectrum is of independent electrons on a finer mesh, with the empty bands raised by HSE06's shift. Tauc's line is fitted where α is 30,000 to 200,000 per cm, and no gap is given where it ends well below the cells' lowest transitions. The index is at 633 nm, from ε∞ in a finite field, with that spectrum's dispersion.", "check_against_measurements": {"summary": "Against measurements on dense films and bulk glasses of oxides and oxynitrides, this method's mean error, and its root-mean-square error in a change, were: density 1% low and 5% (45 cases); Young's modulus 18% low and 21% (29 cases); index 1% high and 3% (34 cases); dielectric constant κ 3% low and 37% (76 cases); Tauc gap 13% low and 23% (31 cases, and 1 with no value). Over amorphous materials of all sorts, they were 1% high and 2% for 50 bond lengths, and 1% high and 13% for 53 coordination numbers. No formation energy or thermal conductivity was compared.", "properties": {"density": {"bar": "met", "least_change_taken_as_resolved": "12%"}, "Young's modulus": {"bar": "missed, with an error in a change of 21% (23% among films), against a bar of 11% and 64% for predicting no change", "least_change_taken_as_resolved": "26%"}, "refractive index": {"bar": "missed, with an error in a change of 4.1% among films, against a bar of 3.5% and 19% for predicting no change", "least_change_taken_as_resolved": "7%"}, "dielectric constant κ": {"bar": "missed, with an error in a change of 37% (45% among films), against a bar of 15% and 90% for predicting no change", "least_change_taken_as_resolved": "57%"}, "Tauc gap": {"bar": "missed, with an error in a change of 23%, against a bar of 9% and 39% for predicting no change", "least_change_taken_as_resolved": "26%"}, "mean bond length": {"bar": "missed, with an error in a change of 2.7% among films, against a bar of 2% and 22% for predicting no change", "least_change_taken_as_resolved": "4%"}, "mean coordination number": {"bar": "missed, with an error in a change of 13% (15% among films), against a bar of 10% and 69% for predicting no change", "least_change_taken_as_resolved": "17%"}}}, "atoms_in_the_cell": {"Hf": 18, "O": 66, "Si": 15}, "density_g_per_cm3": 5.912, "youngs_modulus_gpa": 92.883, "mean_coordination": 4.97, "mean_bond_length_angstrom": 1.913, "formation_energy_ev_per_atom": -3.315, "static_dielectric_constant": 10.221, "refractive_index": 1.802, "tauc_gap_ev": 5.946, "bulk_modulus_gpa": 60.809, "shear_modulus_gpa": 37.29, "electronic_dielectric_constant": 3.176, "hse06_gap_between_levels_at_gamma_ev": 5.484, "failures": [], "structure_from_the_learned_potential": {"cubic_cell_side_angstrom": 11.018, "positions_angstrom": {"Hf": [[0.739, 7.851, 7.578], [6.786, 8.009, 3.545], [3.889, 2.474, 9.186], [8.37, 5.99, 1.307], [5.718, 6.852, 9.755], [9.116, 5.599, 7.618], [3.286, 10.725, 3.164], [1.675, 5.313, 1.64], [0.17, 4.848, 4.89], [8.734, 0.527, 3.297], [2.5, 8.351, 0.045], [7.192, 2.178, 5.743], [0.836, 3.382, 8.371], [4.796, 4.366, 3.611], [10.587, 0.011, 6.36], [1.54, 0.16, 8.948], [2.434, 2.443, 5.909], [4.756, 10.367, 0.124]], "O": [[2.903, 10.026, 9.934], [6.658, 9.788, 0.341], [9.346, 4.223, 4.636], [3.907, 3.434, 5.035], [8.19, 0.544, 9.926], [5.192, 6.465, 3.702], [8.251, 8.265, 4.771], [9.106, 4.178, 1.697], [0.657, 3.7, 1.05], [6.72, 3.987, 4.702], [4.312, 9.691, 6.645], [9.87, 10.26, 4.318], [3.652, 0.636, 4.995], [10.963, 6.21, 6.423], [9.137, 9.1, 10.128], [5.469, 3.396, 8.434], [10.024, 4.145, 8.486], [4.48, 7.226, 5.962], [9.128, 10.528, 1.549], [7.303, 5.425, 8.713], [8.009, 5.936, 5.988], [0.515, 1.4, 7.512], [7.207, 10.005, 2.974], [4.813, 1.0, 10.154], [4.763, 8.872, 3.843], [1.521, 7.645, 1.769], [6.925, 1.508, 3.657], [3.363, 3.933, 10.453], [2.026, 1.125, 2.602], [9.877, 7.217, 8.556], [9.857, 6.762, 0.205], [7.905, 8.014, 1.811], [0.712, 8.195, 9.804], [2.492, 6.29, 10.984], [2.726, 7.815, 7.73], [7.505, 3.12, 10.037], [1.355, 3.291, 3.968], [9.684, 2.189, 0.176], [1.522, 5.26, 8.895], [1.837, 2.012, 9.619], [7.783, 3.29, 7.299], [7.345, 1.58, 1.202], [1.792, 9.548, 3.686], [2.831, 3.36, 7.627], [10.402, 1.95, 2.699], [7.729, 6.019, 3.329], [10.444, 8.787, 6.199], [0.804, 1.059, 4.936], [8.867, 1.226, 5.351], [10.878, 10.954, 9.921], [2.512, 7.199, 4.196], [3.262, 9.713, 1.401], [3.373, 0.964, 7.494], [9.289, 10.632, 7.822], [4.988, 0.498, 1.992], [5.53, 8.089, 8.218], [4.233, 5.883, 9.055], [1.049, 9.899, 7.43], [3.293, 4.892, 2.512], [5.861, 0.901, 6.416], [4.525, 8.135, 10.8], [0.491, 5.656, 3.132], [0.804, 3.639, 6.337], [6.767, 6.037, 0.285], [10.798, 7.879, 3.773], [5.427, 3.134, 2.224]], "Si": [[6.986, 3.788, 8.643], [9.801, 8.684, 4.74], [10.243, 3.09, 1.377], [10.139, 7.823, 10.062], [8.145, 1.874, 10.807], [7.806, 9.627, 1.432], [4.243, 8.192, 7.253], [2.897, 5.293, 9.734], [4.101, 7.482, 4.422], [4.38, 0.243, 6.423], [7.956, 5.062, 4.657], [9.389, 10.595, 9.426], [6.079, 1.693, 2.24], [1.35, 8.047, 3.336], [0.895, 1.821, 3.5]]}}, "structure_relaxed_by_dft": {"cubic_cell_side_angstrom": 10.962, "positions_angstrom": {"Hf": [[0.768, 7.758, 7.554], [6.741, 7.973, 3.547], [3.861, 2.469, 9.148], [8.353, 5.945, 1.33], [5.734, 6.836, 9.721], [9.08, 5.532, 7.547], [3.281, 10.633, 3.171], [1.676, 5.29, 1.54], [0.189, 4.824, 4.825], [8.688, 0.524, 3.281], [2.486, 8.335, 0.041], [7.184, 2.186, 5.72], [0.824, 3.361, 8.322], [4.76, 4.355, 3.583], [10.55, 10.944, 6.311], [1.513, 0.148, 8.912], [2.408, 2.41, 5.868], [4.736, 10.325, 0.129]], "O": [[2.913, 10.012, 9.896], [6.629, 9.709, 0.346], [9.283, 4.231, 4.668], [3.873, 3.419, 4.997], [8.094, 0.533, 9.843], [5.157, 6.438, 3.714], [8.184, 8.23, 4.788], [9.045, 4.116, 1.712], [0.649, 3.668, 0.989], [6.663, 3.962, 4.677], [4.318, 9.647, 6.617], [9.813, 10.193, 4.311], [3.64, 0.642, 4.994], [10.878, 6.163, 6.36], [9.039, 9.021, 10.055], [5.432, 3.406, 8.374], [9.971, 4.116, 8.514], [4.465, 7.185, 5.979], [9.123, 10.45, 1.547], [7.275, 5.437, 8.701], [7.878, 5.939, 5.987], [0.533, 1.392, 7.459], [7.172, 9.958, 2.965], [4.838, 1.042, 10.143], [4.686, 8.84, 3.844], [1.556, 7.573, 1.768], [6.88, 1.5, 3.671], [3.249, 3.971, 10.343], [2.029, 1.087, 2.554], [9.836, 7.141, 8.509], [9.838, 6.709, 0.217], [7.898, 7.96, 1.83], [0.694, 8.192, 9.753], [2.436, 6.304, 10.832], [2.759, 7.807, 7.786], [7.437, 3.117, 10.004], [1.366, 3.261, 3.931], [9.629, 2.155, 0.139], [1.509, 5.338, 8.686], [1.824, 2.001, 9.578], [7.775, 3.345, 7.266], [7.334, 1.55, 1.227], [1.777, 9.466, 3.698], [2.812, 3.351, 7.579], [10.355, 1.924, 2.668], [7.679, 6.0, 3.326], [10.436, 8.706, 6.164], [0.814, 1.034, 4.893], [8.859, 1.246, 5.314], [10.775, 10.893, 9.852], [2.463, 7.118, 4.248], [3.255, 9.656, 1.41], [3.374, 0.959, 7.5], [9.216, 10.552, 7.74], [4.969, 0.481, 2.007], [5.582, 8.107, 8.207], [4.262, 5.873, 8.976], [1.07, 9.831, 7.389], [3.284, 4.923, 2.46], [5.859, 0.92, 6.419], [4.499, 8.095, 10.747], [0.469, 5.591, 3.039], [0.779, 3.61, 6.291], [6.74, 6.005, 0.328], [10.703, 7.805, 3.723], [5.405, 3.127, 2.195]], "Si": [[6.944, 3.806, 8.612], [9.743, 8.615, 4.728], [10.19, 3.048, 1.345], [10.08, 7.769, 10.005], [8.082, 1.853, 10.744], [7.792, 9.561, 1.426], [4.267, 8.166, 7.268], [2.865, 5.335, 9.572], [4.057, 7.439, 4.446], [4.381, 0.256, 6.416], [7.88, 5.058, 4.663], [9.289, 10.518, 9.348], [6.051, 1.682, 2.244], [1.327, 7.963, 3.333], [0.906, 1.792, 3.45]]}}, "run_times": ["melt and quench on the learned potential PET-MAD-S 1.6 (with VASP's single points, to correct its pressure), 4 runs (99 atoms): 6,362 to 6,954 s each on 4 vCPUs (AMD EPYC).", "r²SCAN+rVV10 relaxation in VASP, 6 runs (99 to 102 atoms): 349 to 802 s each on 16 vCPUs (AMD EPYC, Intel Xeon).", "r²SCAN response to a field in VASP, 4 runs (99 to 102 atoms): 686 to 1,959 s each on 16 vCPUs (AMD EPYC, Intel Xeon).", "r²SCAN+rVV10 force constants in VASP, 4 runs (99 to 102 atoms): 441 to 911 s each on 16 vCPUs (AMD EPYC, Intel Xeon).", "r²SCAN+rVV10 elastic constants in VASP, 6 runs (99 to 102 atoms): 809 to 1,372 s each on 16 vCPUs (AMD EPYC, Intel Xeon).", "HSE06 levels in VASP, 4 runs (99 to 102 atoms): 198 to 257 s each on 16 vCPUs (AMD EPYC, Intel Xeon).", "r²SCAN optical spectrum in VASP, 4 runs (99 to 102 atoms): 440 to 832 s each on 16 vCPUs (AMD EPYC, Intel Xeon).", "melt and quench on the learned potential PET-MAD-S 1.6, 2 runs (102 atoms): 4,410 to 4,995 s each on 4 vCPUs (AMD EPYC, Intel Xeon)."]}